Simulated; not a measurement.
{"formula": "Cu2HfTe3", "space_group": "C2/m", "property": "quasiparticle band gap", "method": {"name": "G₀W₀ from HSE06 with the DFT code's correction for the incomplete basis, without phonons or spin–orbit coupling, but for the values that name the coupling", "program": "The DFT code, with the basis correction from", "known_error": "In our tests on 40 compounds of Cu, G₀W₀ from HSE06 with the basis correction and the self-energy's diagonal alone missed 27 measured band gaps by 0.2 eV on average (by 5% in the median) and by 0.9 at worst, and was too wide in 20 and too narrow in 7. It lay from 0.15 eV above to 0.96 eV above the 13 measured optical gaps, which excitons can lower, and differed from them by 14% in the median. Spin–orbit coupling was included in 1 of those tests."}, "notes": ["For the gap with spin–orbit coupling, each band edge is moved as the coupling moves it in r²SCAN.", "Coordinates of k are in the reciprocal axes of the conventional cell.", "The remaining notes are on the crystal's structure and ground state.", "The ground state's two gaps alone don't show whether spin–orbit coupling has inverted the bands."], "values": {"band_gap_eV": 0.73, "gap_type": "indirect", "valence_top_at": "Γ", "conduction_bottom_at": "zone-boundary point k = (0, 0, 0.5)", "least_direct_gap_eV": 0.92, "least_direct_gap_at": "near k = (0.14, 0, 0.14)", "numerical_error_eV": 0.25, "quasiparticle_weight_at_valence_top": 0.77, "quasiparticle_weight_at_conduction_bottom": 0.77, "gap_between_the_same_states_in_HSE06_eV": 0.56, "gap_between_the_same_states_with_bare_exchange_eV": null, "band_gap_with_spin_orbit_eV": 0.64, "least_direct_gap_with_spin_orbit_eV": 0.84}, "structure": {"cell": {"a": 20.421, "b": 4.079, "c": 7.314, "beta": 98.89}, "sites": [["Cu", "4i", 0.0487, 0, 0.1492], ["Cu", "4i", 0.2859, 0, 0.5752], ["Hf", "4i", 0.3535, 0, 0.9469], ["Te", "4i", 0.0807, 0, 0.8226], ["Te", "4i", 0.2496, 0, 0.2176], ["Te", "4i", 0.4152, 0, 0.6389]], "relaxed_in": "r²SCAN", "starting_structure": "a measured one from the Crystallography Open Database"}, "ground_state": {"method": "r²SCAN", "program": "dft", "energy_above_hull_meV_per_atom": 0, "band_gap_eV": 0.21, "band_gap_with_spin_orbit_eV": 0.11, "magnetic_order": "none"}, "notes_on_the_results": {"notes": ["On 25 k-points, with the screening and the empty bands cut off at 100 eV, G₀W₀'s gap is an unconverged 0.57 eV between the final edge states. Extrapolating the mesh, from 10 and 25 points, changes that by −0.01 eV. The DFT code's own correction for the incomplete basis, taken from two further runs on that finer mesh, one without it and one with it and with the program's own choice of bands and screening cutoff, changes it by +0.17 eV. An edge lies between the mesh's points, where the correction is interpolated. The numerical error is about ±0.25 eV, mostly from the basis. The basis's share of that error isn't measured for this crystal, but is taken as 40% of the correction, and at least 0.25 eV.", "An edge lies at a k-point that only the coarser mesh has, so the gap with bare exchange isn't given.", "The compact d levels of Cu converge very slowly with the basis in GW, so where they form a band edge, the gap rests on the DFT code's correction for that basis, and may be off by a few tenths of an eV.", "With the coupling, r²SCAN's least direct gap is 0.33 eV. Its bands are taken not to be inverted, since the states on the gap's two sides don't exchange their weights on the elements.", "As is usual, this G₀W₀ takes only the self-energy's diagonal, and linearises the quasiparticle equation. The weights Z are from the runs without the basis correction.", "The DFT code gives the quasiparticle levels and their correction for the basis, and our own scripts extrapolate them in k-points and interpolate them onto a denser mesh of k-points."]}, "run_times": {"this_property": ["G₀W₀@HSE06 quasiparticle energies with their ground state (12 atoms, 10 k-points, 795 bands, 100 eV screening cutoff): 37 s on 16 vCPUs (AMD EPYC).", "G₀W₀@HSE06 quasiparticle energies with their ground state (12 atoms, 25 k-points, 795 bands, 100 eV screening cutoff): 33 s on 60 vCPUs (Intel Xeon).", "r²SCAN single point with band energies, 3 runs (12 atoms): from 21 s (60 k-points, bands at 9 k-points) to 24 s (100 k-points, bands at 2 k-points) on 4 vCPUs (AMD EPYC), summing to 68 s.", "G₀W₀@HSE06 quasiparticle energies without the basis correction, with their ground state (12 atoms, 25 k-points, 795 bands, 100 eV screening cutoff): 2.5 min on 4 vCPUs (Intel Xeon).", "G₀W₀@HSE06 quasiparticle energies with the basis correction, with their ground state (12 atoms, 25 k-points, 524 bands, 100 eV screening cutoff): 2.3 min on 4 vCPUs (Intel Xeon).", "r²SCAN+SOC single point with band energies, 2 runs (12 atoms, 60 k-points): 23 s (bands at 9 k-points) and 29 s (with a search for the band edges over many further k-points) on 16 vCPUs (AMD EPYC).", "Together these used 80 vCPU-minutes."]}}